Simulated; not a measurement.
{"conductor": "CoSi2 (fluorite)", "boundary": "Σ11 (113)[1-10] symmetric tilt boundary", "disorientation_deg": 50.5, "guest": "Mg in place of Si", "series": ["The resistance that guests add to the Σ11 (113)[1-10] symmetric tilt boundary of CoSi2 (fluorite)", "The resistance that Mg adds to conductors' grain boundaries"], "method": "Landauer transmission at zero bias between two semi-infinite perfect crystals, from plane-wave PAW DFT in our DFT code, in r²SCAN, PBEsol and LAK (the meta-GGA of Lebeda, Aschebrock and Kümmel), all on one structure. The junction's potential comes from a slab of 181 atoms, with about 15 Å or more of each crystal, k-points that span 38 Å or more, a Gaussian smearing of 0.1 eV and no search for lower electronic states. Each crystal's potential comes from a bulk run of its own. The plane waves fade out smoothly around 510 eV in r²SCAN, 390 eV in PBEsol and 570 eV in LAK. The conductance per area, G, is averaged over the electrons' energies at 300 K, with the atoms at rest, and is summed over 441 inequivalent k-points in r²SCAN, which the program refined. With G₁ and G₂ the perfect crystals' ballistic conductances, the specific resistance is 1/G − (1/G₁ + 1/G₂)/2, a formula that takes the arriving electrons' directions to be randomised. 1 fΩ m² is 10⁻¹⁵ Ω m². Those sizes and methods are of the cell with 2.13 guests per nm². The clean boundary has the same cutoffs, in its own repeat.", "structure_found_by": "The clean boundary is flat, ordered and at 0 K. 2,272 trials on interatomic potentials, ranked by the learned potential PET-MAD, proposed its forms, at the crystal's own composition. r²SCAN relaxed the best in a periodic bicrystal, whose boundaries are about 12 Å apart, and this is the lowest that ended soundly, or the simplest that ties with it. It was then set between two perfect crystals at r²SCAN's lattice, which were held at the offset of that bicrystal's grains, and r²SCAN relaxed the 18 Å between them again, in a slab with about 7 Å or more of each. At 1.07 guests per nm², a learned potential proposed the guest's sites, r²SCAN relaxed 9 of them, and the lowest sound one was taken. Each denser cell starts from that site in a smaller repeat, with no new search, so it needn't be the lowest form at its coverage, and whether it would form wasn't calculated. Every cell was relaxed as a bicrystal with guests at one of its two boundaries, whose grains could part and slide, and then between perfect crystals as the clean one was. The guests are an ordered array, and not a random one. The dilute guest had no moment over 0.1 μB, so no cell has spin.", "tests": "On 15 ordered grain boundaries in 11 conductors, 25 Å of each crystal in the slab changed the resistance by at most 0.5%. Relaxing a region about 10 Å thicker around each of those boundaries changed its resistance by at most 2%. As a second code, SIESTA with TBtrans repeated 200 of our smaller ordered boundaries in PBEsol, on the same structures and by the same formula. Of those, 95 had a guest, and 183 were drawn at random. It gave no result on 2 more. Our DFT code's whole resistance differed from SIESTA's by a median 1.3%, and by at most 20%. In seven null tests, in which the guest was the host's own atom in a shaken supercell, the resistance came within 1.5% of the clean boundary's, and our margin for a real change is twice that. Without the refined run, what the guests add in the main method moved by a median 0.2% of the clean boundary's resistance, and by at most 3%, in 51 cells of 19 cases. A null test at copper's coherent twin was then 3.6% off, so without that run the margin is 7% at a boundary that reflects under a tenth.", "lab_check": "We found no usable measurement of what a known amount of an impurity adds to a boundary's resistance. On elemental metals' clean boundaries this method missed its lab check, as in earlier studies, since real polycrystals resisted up to several times as much.", "the_dilute_site": {"about": "In r²SCAN, PBEsol and RPBE, on r²SCAN's structures, scaled to each method's lattice, at a fixed length and at 0 K. A negative energy favours the boundary over the guest's lowest such site in the bulk. In 20 tests, twice the area moved such an energy by about 0.04 eV on average (3 to 6% of the mean size), and by 0.2 eV at most. The lab check above isn't of these energies.", "sort": "in place of Si", "distance_from_the_boundary's_plane_A": 0.04, "segregation_energy_eV": {"r²SCAN": -1.24, "PBEsol": -1.1, "RPBE": -1.02}}, "by_coverage": [{"guests_per_nm2": 1.07, "guests'_spacing_along_their_rows_and_between_those_A": [8.4, 11.1], "doubts": ["Some of these results are doubtful; see the notes after them."], "results": {"r²SCAN": {"specific_resistance_fOhm_m2": 1.63, "conductance_per_fOhm_m2": 0.3473, "perfect_crystal's_ballistic_conductance_per_fOhm_m2": 0.802, "percent_of_channels_reflected": 56.7, "program's_estimate_of_the_k_sum's_error_in_the_conductance_percent": 0.5}, "PBEsol": {"specific_resistance_fOhm_m2": 1.57, "conductance_per_fOhm_m2": 0.3571, "perfect_crystal's_ballistic_conductance_per_fOhm_m2": 0.811, "percent_of_channels_reflected": 56.0, "program's_estimate_of_the_k_sum's_error_in_the_conductance_percent": 0.5}, "LAK": {"specific_resistance_fOhm_m2": 1.69, "conductance_per_fOhm_m2": 0.3396, "perfect_crystal's_ballistic_conductance_per_fOhm_m2": 0.794, "percent_of_channels_reflected": 57.2, "program's_estimate_of_the_k_sum's_error_in_the_conductance_percent": 0.5}}, "clean_boundary's_specific_resistance_fOhm_m2": {"r²SCAN": 1.99, "PBEsol": 1.87, "LAK": 2.06}, "added_resistance_fOhm_m2": {"r²SCAN": -0.35, "PBEsol": -0.31, "LAK": -0.38}, "added_as_percent_of_the_clean": {"r²SCAN": -18, "PBEsol": -16, "LAK": -18}, "agreement": "All 3 methods with a value have it lower the resistance, by 16% to 18%.", "in_r²SCAN": {"guest's_neighbours_within_1.25_times_its_shortest_bonds_A": {"Co": [2.49, 2.51, 2.55, 2.6], "Si": [2.63, 2.71, 2.75, 2.78, 2.85, 2.91]}, "widening_over_the_clean_boundary_A": 0.06, "grains'_slide_from_the_start_A": 0.01, "largest_change_in_a_distance_under_3.5_A_from_the_start_A": 0.03, "guest's_Bader_charge_e": "left out, as the program doubted its basins"}, "notes_on_the_results": {"doubts": ["In r²SCAN and PBEsol and LAK this cell or the clean one lacks the second, refined self-consistent run, so their difference is less sure."]}}, {"guests_per_nm2": 2.13, "guests'_spacing_along_their_rows_and_between_those_A": [6.5, 7.2], "doubts": ["Some of these results are doubtful; see the notes after them."], "results": {"r²SCAN": {"specific_resistance_fOhm_m2": 1.45, "conductance_per_fOhm_m2": 0.3703, "perfect_crystal's_ballistic_conductance_per_fOhm_m2": 0.802, "percent_of_channels_reflected": 53.8, "program's_estimate_of_the_k_sum's_error_in_the_conductance_percent": 0.6}, "PBEsol": {"specific_resistance_fOhm_m2": 1.41, "conductance_per_fOhm_m2": 0.3774, "perfect_crystal's_ballistic_conductance_per_fOhm_m2": 0.81, "percent_of_channels_reflected": 53.4, "program's_estimate_of_the_k_sum's_error_in_the_conductance_percent": 0.6}, "LAK": {"specific_resistance_fOhm_m2": 1.49, "conductance_per_fOhm_m2": 0.3641, "perfect_crystal's_ballistic_conductance_per_fOhm_m2": 0.796, "percent_of_channels_reflected": 54.3, "program's_estimate_of_the_k_sum's_error_in_the_conductance_percent": 0.5}}, "clean_boundary's_specific_resistance_fOhm_m2": {"r²SCAN": 1.99, "PBEsol": 1.87, "LAK": 2.06}, "added_resistance_fOhm_m2": {"r²SCAN": -0.53, "PBEsol": -0.46, "LAK": -0.57}, "added_as_percent_of_the_clean": {"r²SCAN": -27, "PBEsol": -24, "LAK": -28}, "agreement": "All 3 methods with a value have it lower the resistance, by 24% to 28%.", "in_r²SCAN": {"guest's_neighbours_within_1.25_times_its_shortest_bonds_A": {"Co": [2.5, 2.52, 2.52, 2.6], "Si": [2.64, 2.7, 2.74, 2.8, 2.83, 2.9]}, "widening_over_the_clean_boundary_A": 0.12, "grains'_slide_from_the_start_A": 0.02, "largest_change_in_a_distance_under_3.5_A_from_the_start_A": 0.11, "guest's_Bader_charge_e": 1.59}, "notes_on_the_results": {"doubts": ["In r²SCAN and PBEsol and LAK this cell or the clean one lacks the second, refined self-consistent run, so their difference is less sure."]}}], "the_boundary": {"about": "In r²SCAN, for the clean boundary in the periodic bicrystal. A bond joins unlike atoms within 2.88 Å. An atom is disturbed if its neighbours lie, as a root mean square, over a tenth of the shortest bond from their places in either grain.", "lattice_constants_A": [5.316, 5.316, 5.316], "energy_J_m2": 1.024, "excess_volume_A3_per_A2": 0.06, "repeat's_area_A2": 46.9, "the_boundary's_plane_is": "no mirror or glide plane", "disturbed_atoms_per_nm2": 44.8, "net_bonds_missing_per_nm2": -2.1, "shortest_distances_A": {"bicrystal": {"Co–Co": 2.54, "Co–Si": 2.19, "Si–Si": 2.24}, "bulk": {"Co–Co": 3.76, "Co–Si": 2.3, "Si–Si": 2.66}}}, "structure_at_2.13_guests_per_nm2": {"guest's_place_among_the_atoms_between_counted_from_0": 36, "repeat_in_the_plane_A": [[7.5173, 0.0, 0.0], [1.8793, 6.233, 0.0]], "lower_crystal": {"fills_the_heights_below_A": 2.796, "vectors_A": [[-3.7587, 0.0, 0.0], [1.8793, -6.233, 0.0], [1.8793, -2.8332, 1.6027]], "atoms_A": [["Co", 1.88, 0.638, 0.392], ["Si", 1.88, 1.771, 2.396], ["Si", 1.88, 4.038, 6.403]]}, "atoms_between_A": [["Si", 3.761, 3.469, 3.202], ["Si", 7.517, 3.471, 3.205], ["Co", 7.516, 1.199, 3.593], ["Co", 3.761, 1.197, 3.588], ["Si", 5.643, 5.165, 4.007], ["Si", 1.88, 5.167, 4.005], ["Si", 5.638, 0.634, 4.792], ["Si", 1.881, 0.62, 4.766], ["Co", 3.764, 4.601, 5.22], ["Co", 7.519, 4.607, 5.228], ["Si", 7.508, 2.334, 5.588], ["Si", 3.766, 2.332, 5.584], ["Si", 1.885, 4.04, 6.418], ["Si", 5.641, 4.051, 6.439], ["Co", 1.886, 1.736, 6.749], ["Co", 5.628, 1.758, 6.794], ["Si", 3.759, 5.718, 7.227], ["Si", 7.521, 5.722, 7.244], ["Si", 7.52, 1.167, 7.937], ["Si", 3.756, 1.192, 7.994], ["Co", 1.889, 5.165, 8.484], ["Co", 5.638, 5.189, 8.509], ["Si", 1.906, 2.857, 8.682], ["Si", 5.625, 2.898, 8.76], ["Si", 3.85, 4.599, 9.704], ["Si", 7.452, 4.616, 9.721], ["Co", 7.549, 2.296, 9.901], ["Co", 3.722, 2.293, 10.05], ["Si", 7.5, 0.067, 10.491], ["Si", 5.633, 6.182, 10.621], ["Co", 1.929, 4.018, 10.728], ["Si", 5.649, 1.706, 10.961], ["Si", 1.84, 1.604, 11.019], ["Co", 7.59, 5.812, 11.949], ["Co", 3.706, 5.589, 12.121], ["Si", 3.635, 3.224, 12.172], ["Mg", 7.427, 3.309, 12.2], ["Si", 5.653, 1.511, 13.259], ["Si", 1.818, 1.432, 13.31], ["Si", 5.652, 6.02, 13.541], ["Si", 1.819, 6.028, 13.62], ["Co", 3.729, 2.133, 14.177], ["Co", 7.493, 2.072, 14.367], ["Si", 3.743, 4.441, 14.452], ["Si", 7.5, 4.372, 14.612], ["Si", 5.578, 2.731, 15.462], ["Si", 1.886, 2.723, 15.477], ["Co", 5.604, 5.026, 15.656], ["Co", 1.872, 5.008, 15.689], ["Si", 3.736, 1.033, 16.219], ["Si", 7.5, 0.997, 16.313], ["Si", 7.484, 5.565, 16.958], ["Si", 3.748, 5.561, 16.96], ["Co", 5.606, 1.595, 17.436], ["Co", 1.872, 1.592, 17.449], ["Si", 5.613, 3.897, 17.755], ["Si", 1.866, 3.89, 17.769], ["Si", 7.497, 2.18, 18.62], ["Si", 3.741, 2.181, 18.625], ["Co", 3.743, 4.449, 18.98], ["Co", 7.496, 4.449, 18.969], ["Si", 5.617, 0.473, 19.427], ["Si", 1.861, 0.471, 19.434], ["Si", 5.621, 5.013, 20.194], ["Si", 1.859, 5.012, 20.192], ["Co", 7.497, 1.046, 20.616], ["Co", 3.74, 1.047, 20.618], ["Si", 3.74, 3.32, 21.002], ["Si", 7.497, 3.322, 20.997]], "upper_crystal": {"fills_the_heights_above_A": 21.408, "vectors_A": [[3.7587, 0.0, 0.0], [-1.8793, 6.233, 0.0], [-1.8793, 2.8332, 1.6027]], "atoms_A": [["Co", 7.498, 5.588, 12.593], ["Si", 7.498, 4.455, 14.596], ["Si", 7.498, 2.188, 18.603]]}}, "run_times": ["r²SCAN relaxation between two leads, in our DFT code (121 atoms): 16 s on one H200.", "r²SCAN relaxation of a bicrystal and its third vector, in our DFT code, 2 runs (90 to 180 atoms): 68 to 229 s each on 32 vCPUs (AMD EPYC, Intel Xeon).", "r²SCAN relaxation of a bicrystal and its third vector, in our DFT code, 2 runs (90 to 180 atoms): 11 to 14 s each on one H200.", "r²SCAN relaxation between two leads, in our DFT code, 2 runs (121 to 242 atoms): 287 to 906 s each on 32 vCPUs (AMD EPYC 9755, Intel Xeon).", "r²SCAN transmission in our DFT code, 2 runs (181 to 362 atoms): 130 to 532 s each on one H100.", "PBEsol transmission in our DFT code, 2 runs (181 to 362 atoms): 108 to 324 s each on one H100.", "LAK transmission in our DFT code, 2 runs (181 to 362 atoms): 147 to 413 s each on one H100.", "r²SCAN transmission in our DFT code (181 atoms): 1,387 s on 32 vCPUs (AMD EPYC).", "PBEsol transmission in our DFT code (181 atoms): 5,811 s on 32 vCPUs (Intel Xeon).", "LAK transmission in our DFT code (181 atoms): 3,809 s on 32 vCPUs (AMD EPYC)."]}